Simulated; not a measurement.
{"formula": "Sr2CuSi3", "space_group": "Fmmm", "property": "Bader charges", "method": {"name": "r²SCAN, with Bader's analysis of the density", "program": "our DFT code", "known_error": "In our tests on over 100 crystals, our DFT code's and VASP's mean charges of an element differed by 0.01 e in the median, and by about 0.3 e at most, in perchlorates, where our DFT code's match a calculation with all the electrons."}, "notes": ["A Bader charge is not an oxidation state: in a salt it's usually smaller, and in an alloy it also counts how the atoms share the space.", "Our own script averages the atoms' charges, and gives any maximum of the density on a bond between two like atoms of a non-metal or metalloid to those atoms.", "Electrons between the atoms, as in an electride, count as an atom's unless the density has a maximum there."], "values": {"mean_charges_e": {"Sr": 1.37, "Cu": -0.51, "Si": -0.75}, "mean_basin_volumes_Å3": {"Sr": 19.4, "Cu": 20.3, "Si": 25.5}}, "structure": {"cell": {"a": 8.196, "b": 9.328, "c": 14.19}, "sites": [["Sr", "8f", 0.25, 0.25, 0.25], ["Sr", "8h", 0, 0.2454, 0], ["Cu", "8i", 0, 0, 0.3335], ["Si", "8i", 0, 0, 0.1678], ["Si", "16n", 0.2467, 0, 0.4162]], "relaxed_in": "r²SCAN", "starting_structure": "a calculated one from the Open Quantum Materials Database"}, "ground_state": {"method": "r²SCAN", "program": "our DFT code", "energy_above_hull_meV_per_atom": 0, "magnetic_order": "none"}, "run_times": {"this_property": ["Our DFT code, r²SCAN single point with Bader charges (12 atoms, 360 k-points): 12 s on 16 vCPUs (AMD EPYC)."]}}